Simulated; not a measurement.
{"title": "The residual resistivity of RuAl (CsCl type) with Al on sites of Ru, 2.8 for each 100 of all its sites, which is 6% of its Ru sites", "composition, at.%": {"Ru": 47.2, "Al": 52.8}, "the perfect crystal": "RuAl (CsCl type), Pm-3m (221)", "series": ["The residual resistivity of RuAl (CsCl type) with Al on sites of Ru", "The residual resistivity of RuAl (CsCl type) with defects, about 3 for each 100 of all the crystal's sites", "The residual resistivity of aluminides with Al on sites of the other element, about 3 for each 100 of all the crystal's sites"], "method": "The Kubo–Greenwood formula, summed by our own script on the levels and velocities of plane-wave PAW DFT in VASP 6.6.1, in r²SCAN, PBEsol and LDA, all on structures that PBEsol relaxed at 400 eV on 2×2×2 k-points. Each method has one self-consistent run on each cell, on 8 other inequivalent k-points, at 400 eV, with a Gaussian smearing of 0.1 eV and the PBE PAW datasets Al and Ru. The runs have no spin, and no moments were tried. A periodic cell conducts perfectly by itself, so each one's conductivity, as a mean over directions, was summed with an added scattering rate η of 0.1 to 0.5 eV (a Lorentzian's half width), and fitted to 1/(ρ + aη) + cη. The result is the cells' mean ρ, and the extrapolation is our own. The atoms are at rest, so it leaves out phonons, as well as grain boundaries, surfaces, spin–orbit coupling and localisation beyond the cell.", "structures found by": "Three supercells of different shapes each had 106 Ru and 106 Al sites. In each, 6 random Ru atoms were replaced by Al. Each cell was shaken and relaxed on the learned potential PET-MAD, and PBEsol then relaxed its atoms and its cell. The disorder is frozen in, and wasn't annealed. We didn't calculate whether the crystal would hold so much, or would hold it in this form, so a real film may instead have other defects, clusters or a second phase.", "our tests": "We compared about 680 of our results with about 3 defects for each 100 sites, in PBEsol, with the dilute limit by another method and program, which they needn't match exactly. In hosts with ample carriers, about 530 defects with no spin gave a median of 0.99 times that limit, with four fifths between 0.78 and 1.22 times, and all between 0.3 and 2.5. Another 70 weak scatterers, whose limit is under 5 µΩ·cm, gave 0.8 to 2.3 times, and 34 that were run with spin 0.2 to 1.9. In semimetals and other hosts with few carriers, 46 gave 0.1 to 3.3 times. That leaves out the cases that we call unresolved and ten whose guests lay in another place, and no larger amount was compared. The functionals share these errors, so their spread is no bound on them.", "lab check": "This method narrowly passed its lab check on crystals. r²SCAN (or PBEsol, for three with moments) was off by a factor of 1.32 on average, where our limit for passing is 1.35, against the measured residual resistivities of 21 crystals with 2 to 26% of vacancies or solutes. It gave 0.6 to 1.3 times the measured value, but 3.5 times for one nitride whose perfect crystal is unstable. It put in the right order all ten pairs that differ only in amount, and whose measured values differ by over 20%. None had interstitials or exchanged atoms, and none was of NiAl, TiN, Ru, Mo, Rh or Ir.", "results": {"r²SCAN": {"the residual resistivity, in µΩ·cm": 24.7, "the same from each cell alone, µΩ·cm": [25.8, 22.9, 25.4], "the same from η of 0.2 to 0.6 eV, µΩ·cm": 26.4, "the same for the perfect crystal, which should give zero, µΩ·cm": 0.2, "states at the Fermi level, per eV and atom": 0.67, "the perfect crystal's states there": 0.78}, "PBEsol": {"the residual resistivity, in µΩ·cm": 25.3, "the same from each cell alone, µΩ·cm": [26.1, 25.0, 24.9], "the same from η of 0.2 to 0.6 eV, µΩ·cm": 27.1, "the same for the perfect crystal, which should give zero, µΩ·cm": 0.2, "states at the Fermi level, per eV and atom": 0.71, "the perfect crystal's states there": 0.81}, "LDA": {"the residual resistivity, in µΩ·cm": 25.3, "the same from each cell alone, µΩ·cm": [26.0, 25.0, 24.9], "the same from η of 0.2 to 0.6 eV, µΩ·cm": 27.1, "the same for the perfect crystal, which should give zero, µΩ·cm": 0.2, "states at the Fermi level, per eV and atom": 0.71, "the perfect crystal's states there": 0.81}}, "the methods' range, as % of their mean": 2, "the resistivity over the number of defects for each 100 of all the sites, µΩ·cm": {"r²SCAN": 8.7, "PBEsol": 8.9, "LDA": 8.9}, "the relaxed cells, in PBEsol": {"density, g/cm³": 7.73, "the perfect crystal's density, g/cm³": 8.06, "swelling over the perfect crystal with as many sites, % by volume (unsure by 0.5 points or more)": 0.9, "the largest principal strain of any cell against the perfect crystal, at equal volumes, % (unsure by up to 2 points)": 0.4, "rms move of the atoms from their sites, Å": 0.09, "shortest and typical distance from an atom of the first element to the nearest of the second, Å": {"Ru–Ru": [2.9, 2.96], "Ru–Al": [2.46, 2.54], "Al–Al": [2.6, 2.86]}}, "the first cell": {"vectors, Å": [[-0.001, -11.955, 5.969], [2.979, -5.98, -11.944], [14.906, 2.991, 2.988]], "atoms, Å": [["Al", 4.44, -10.61, -7.5], ["Al", 4.48, -16.42, -4.49], ["Al", 4.37, -13.53, -4.38], ["Al", 4.48, -13.44, -1.5], ["Al", 4.36, -10.5, -4.39], ["Al", 4.51, -10.48, -1.52], ["Al", 4.39, -10.39, 1.38], ["Al", 4.42, -10.38, 4.54], ["Al", 2.97, -8.99, -9.04], ["Al", 4.45, -7.24, -7.48], ["Al", 4.37, -7.34, -4.39], ["Al", 4.51, -7.47, -1.53], ["Al", 4.49, -7.5, 1.48], ["Al", 4.59, -7.59, 4.34], ["Al", 4.48, -4.48, -7.45], ["Al", 4.46, -4.46, -4.45], ["Al", 4.5, -4.46, -1.49], ["Al", 4.45, -4.48, 1.52], ["Al", 7.54, -10.45, -7.58], ["Al", 4.38, -13.5, 1.42], ["Al", 4.43, -1.54, -1.39], ["Al", 4.38, -1.56, 1.44], ["Al", 7.37, -16.35, -4.57], ["Al", 7.58, -13.58, -4.35], ["Al", 7.45, -13.47, -1.5], ["Al", 6.03, -12.16, -5.94], ["Al", 7.57, -10.48, -4.37], ["Al", 7.43, -10.47, -1.52], ["Al", 7.55, -10.4, 1.37], ["Al", 5.97, -11.94, 2.93], ["Al", 7.52, -10.41, 4.56], ["Al", 7.46, -7.43, -7.48], ["Al", 5.93, -8.83, -5.9], ["Al", 7.56, -7.35, -4.39], ["Al", 7.43, -7.46, -1.52], ["Al", 7.46, -7.49, 1.47], ["Al", 7.43, -7.48, 4.46], ["Al", 10.42, -13.46, -4.48], ["Al", 7.37, -4.42, -7.37], ["Al", 7.46, -4.45, -4.46], ["Al", 7.43, -4.46, -1.5], ["Al", 7.45, -4.48, 1.49], ["Al", 10.39, -10.46, -7.45], ["Al", 7.54, -13.52, 1.42], ["Al", 7.51, -1.55, -1.41], ["Al", 7.54, -1.57, 1.41], ["Al", 10.46, -7.56, -7.38], ["Al", 7.56, -10.38, 7.37], ["Al", 10.45, -13.48, -1.49], ["Al", 10.4, -10.47, -4.5], ["Al", 10.44, -10.45, -1.51], ["Al", 10.41, -10.46, 1.5], ["Al", 10.43, -10.46, 4.46], ["Al", 10.42, -7.47, -4.48], ["Al", 10.47, -7.46, -1.51], ["Al", 10.41, -7.48, 1.51], ["Al", 10.45, -7.45, 4.45], ["Al", 13.41, -13.42, -4.48], ["Al", 8.99, -5.93, -9.01], ["Al", 10.55, -4.43, -7.37], ["Al", 10.47, -4.47, -4.47], ["Al", 10.5, -4.48, -1.5], ["Al", 10.41, -4.51, 1.5], ["Al", 10.42, -4.49, 4.48], ["Al", 10.44, -1.49, -4.46], ["Al", 10.45, -1.49, -1.51], ["Al", 10.41, -1.49, 1.52], ["Al", 13.41, -7.48, -7.47], ["Al", 10.4, 1.49, 1.52], ["Al", 13.42, -13.43, -1.49], ["Al", 13.42, -10.48, -4.48], ["Al", 13.4, -10.47, -1.49], ["Al", 13.42, -10.47, 1.5], ["Al", 13.41, -10.46, 4.49], ["Al", 13.45, -7.47, -4.48], ["Al", 13.42, -7.47, -1.5], ["Al", 13.43, -7.48, 1.5], ["Al", 13.39, -7.5, 4.46], ["Al", 13.41, -7.47, 7.47], ["Al", 13.42, -4.5, -7.45], ["Al", 13.39, -4.58, -4.55], ["Al", 13.34, -4.57, -1.41], ["Al", 13.43, -4.49, 1.48], ["Al", 13.39, -4.48, 4.46], ["Al", 16.39, -10.46, -4.49], ["Al", 13.36, -1.39, -4.54], ["Al", 13.32, -1.39, -1.39], ["Al", 13.42, -1.48, 1.51], ["Al", 13.31, -1.58, 4.39], ["Al", 13.42, 1.5, 1.52], ["Al", 16.3, -4.39, -7.54], ["Al", 16.37, -13.44, -1.51], ["Al", 16.4, -10.47, -1.49], ["Al", 16.36, -10.48, 1.51], ["Al", 1.5, -13.44, 1.51], ["Al", 16.36, -7.54, -4.39], ["Al", 16.42, -7.47, -1.51], ["Al", 1.46, -10.47, -1.49], ["Al", 1.51, -10.48, 1.48], ["Al", 1.49, -10.45, 4.46], ["Al", 16.41, -4.48, -4.47], ["Al", 16.48, -4.56, -1.43], ["Al", 1.45, -7.46, -1.51], ["Al", 1.49, -7.47, 1.49], ["Al", 4.35, -13.53, -7.59], ["Al", 16.42, -1.44, -4.54], ["Al", 14.86, -2.96, -2.92], ["Al", 1.56, -4.38, -4.38], ["Al", 1.44, -4.47, -1.47], ["Al", 1.58, -4.61, 1.45], ["Al", 1.47, -1.48, -1.48], ["Al", 4.54, -7.37, -10.5], ["Ru", 14.87, -2.94, 5.93], ["Ru", 17.88, -14.92, -2.98], ["Ru", 2.97, -14.95, -5.98], ["Ru", 2.96, -14.96, -2.97], ["Ru", 3.06, -11.98, -5.97], ["Ru", 2.95, -11.98, -2.95], ["Ru", 2.97, -11.96, -0.02], ["Ru", 3.08, -11.95, 2.99], ["Ru", 3.15, -8.96, -6.07], ["Ru", 2.99, -8.98, -2.96], ["Ru", 2.96, -8.94, -0.06], ["Ru", 2.97, -8.97, 2.96], ["Ru", 2.95, -6.01, -8.99], ["Ru", 2.87, -5.96, -5.96], ["Ru", 2.95, -5.94, -2.93], ["Ru", 3.01, -6.01, -0.03], ["Ru", 3.0, -6.0, 3.08], ["Ru", 2.96, -3.01, -5.99], ["Ru", 2.99, -2.96, -2.93], ["Ru", 2.93, -3.02, 0.03], ["Ru", 3.0, 0.03, -0.03], ["Ru", 5.93, -14.79, -5.99], ["Ru", 5.95, -14.95, -2.98], ["Ru", 5.97, -11.97, -3.12], ["Ru", 5.97, -11.96, 0.07], ["Ru", 5.82, -8.96, -8.82], ["Ru", 5.96, -8.96, -3.14], ["Ru", 5.97, -8.97, -0.04], ["Ru", 5.99, -9.13, 2.94], ["Ru", 5.98, -8.97, 5.96], ["Ru", 6.06, -5.96, -8.97], ["Ru", 5.98, -6.03, -5.93], ["Ru", 5.97, -5.94, -2.99], ["Ru", 5.96, -5.98, 0.0], ["Ru", 5.98, -5.99, 2.95], ["Ru", 5.94, -2.96, -5.94], ["Ru", 5.97, -2.85, -2.98], ["Ru", 5.96, -2.99, 0.02], ["Ru", 5.95, -2.88, 2.97], ["Ru", 5.97, 0.01, 0.05], ["Ru", 8.98, -15.12, -2.96], ["Ru", 8.81, -11.98, -5.99], ["Ru", 8.97, -11.99, -2.96], ["Ru", 8.96, -11.96, -0.03], ["Ru", 8.84, -11.95, 2.98], ["Ru", 8.81, -8.96, -5.97], ["Ru", 8.97, -8.95, -2.97], ["Ru", 8.97, -8.93, -0.05], ["Ru", 8.94, -8.96, 2.98], ["Ru", 9.0, -8.91, 5.95], ["Ru", 8.96, -5.96, -6.03], ["Ru", 8.98, -5.93, -2.94], ["Ru", 8.94, -5.98, -0.02], ["Ru", 8.92, -5.98, 2.99], ["Ru", 8.98, -3.01, -5.98], ["Ru", 8.97, -2.99, -2.97], ["Ru", 9.0, -3.03, -0.01], ["Ru", 8.93, -3.0, 3.0], ["Ru", 8.96, -0.01, -0.01], ["Ru", 11.94, -14.93, -2.99], ["Ru", 11.9, -11.96, -5.98], ["Ru", 11.91, -11.96, -3.0], ["Ru", 11.89, -11.93, -0.02], ["Ru", 11.91, -11.94, 2.98], ["Ru", 11.93, -8.99, -5.95], ["Ru", 11.94, -8.97, -3.01], ["Ru", 11.92, -8.97, 0.01], ["Ru", 11.92, -8.98, 2.98], ["Ru", 11.91, -8.97, 5.98], ["Ru", 11.81, -5.99, -8.95], ["Ru", 11.92, -6.02, -5.98], ["Ru", 11.95, -5.98, -3.0], ["Ru", 11.9, -6.01, 0.04], ["Ru", 11.92, -5.98, 2.97], ["Ru", 11.92, -5.98, 5.96], ["Ru", 11.97, -2.96, -5.93], ["Ru", 12.06, -2.98, -2.98], ["Ru", 11.92, -2.98, 0.03], ["Ru", 11.89, -3.02, 2.95], ["Ru", 11.89, 0.03, 0.04], ["Ru", 11.91, 0.01, 2.99], ["Ru", 14.86, -14.92, -3.01], ["Ru", 14.9, -11.94, -2.99], ["Ru", 14.9, -11.94, 0.0], ["Ru", 14.89, -12.03, 3.02], ["Ru", 14.89, -8.98, -5.96], ["Ru", 14.89, -8.99, -2.96], ["Ru", 14.9, -8.97, -0.01], ["Ru", 14.9, -8.97, 3.0], ["Ru", 14.9, -8.96, 5.96], ["Ru", 15.03, -5.99, -5.97], ["Ru", 14.95, -5.9, -2.98], ["Ru", 14.91, -5.99, -0.01], ["Ru", 14.9, -5.99, 3.0], ["Ru", 14.86, -6.02, 5.92], ["Ru", 14.9, -2.99, -5.89], ["Ru", 14.89, -2.98, -0.11], ["Ru", 14.9, -3.0, 2.98], ["Ru", 14.9, 0.02, 0.03], ["Ru", 14.9, 0.0, 3.13]]}, "run_times": ["relaxations with the learned potential PET-MAD, and not DFT, 4 runs (212 atoms): 30 to 34 s each on 4 vCPUs (AMD EPYC).", "PBEsol relaxation, in VASP, 4 runs (212 atoms): 563 to 1,665 s each on 32 vCPUs (AMD EPYC).", "r²SCAN single point with optical matrix elements, in VASP, 6 runs (212 atoms): 1,900 to 3,499 s each on 32 vCPUs (AMD EPYC, Intel Xeon).", "PBEsol single point with optical matrix elements, in VASP, 6 runs (212 atoms): 965 to 2,620 s each on 32 vCPUs (AMD EPYC, Intel Xeon).", "LDA single point with optical matrix elements, in VASP, 6 runs (212 atoms): 1,788 to 2,343 s each on 32 vCPUs (AMD EPYC, Intel Xeon)."]}